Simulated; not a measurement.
{"film": "CoSi2", "face": "CoSi₂(110)", "precursor": "Co(EtCp)2", "co_reactants": ["SiH2Cl2"], "abbreviations": {"EtCpH": "1-ethylcyclopentadiene, C7H10", "EtCp": "ethylcyclopentadienyl, C7H9"}, "about": "A calculated cycle of thermal atomic layer deposition (ALD), in growth on one face of the film itself, so it says nothing of nucleation on another material. Its values are calculated, and use a measurement only where they say so. The precursor and the process may never have been tried, and volatility wasn't calculated. * marks an adsorbed species, (g) a gas and (s) a solid. Formulas show which atoms are joined, and no multiple bonds.", "caveat": "In rev-vdW-DF2's tests of this slab with Cl, CO and an adatom, a finer k-mesh than the energies' moved an energy of adsorption by up to 0.03 eV (1.8%), a wider cell (where the site was the same) by 0.02 eV (1.3%), and more held layers by 0.03 eV (1.8%), where the percentages are of those energies' mean size.", "series": ["Thermal ALD on CoSi₂(110) with SiH2Cl2, in which the metal's precursor changes", "Thermal ALD on CoSi₂(110) from Co(EtCp)2, in which the co-reactant changes", "Thermal ALD from Co(EtCp)2 and SiH2Cl2, in which the film or its face changes"], "conditions": "Co(EtCp)2 at 10 Pa for 2 s, then SiH2Cl2 at 100 Pa for 10 s, each followed by 5 s in vacuum.", "method": {"slab": "The slab was cut from the crystal at rev-vdW-DF2's lattice (a = 5.349 Å), and is 7.6 Å thick, with its lowest 60% of atoms held and Co and Si outermost. In rev-vdW-DF2 its surface energy is 16% above that of the lowest face that was tried, (111), at chemical potentials midway between those of the film's equilibria with its two neighbouring solids.", "dft": "Plane-wave PAW DFT in our DFT code. Each adsorbed fragment and each step was calculated alone on a slab about 11 to 14 Å wide. Learned potentials proposed poses and paths, and rev-vdW-DF2 gave the structures and the adsorbates' harmonic vibrations. r²SCAN+rVV10, optB88-vdW and RPBE are single points on those. optB88-vdW is close kin to rev-vdW-DF2, so their agreement shows little. RPBE has no dispersion, and can leave a molecule unbound on those structures, which acts as a false barrier to its landing, so its kinetics means little for bulky precursors.", "network": "The steps were listed by rule: the loss of each ligand, the scissions of small fragments, chosen transfers of H and of ligands, and the ways to volatile products. A step outside that list may be faster. A metal complex or silane that any of our cycles doses is taken only in the pose in which it lands, even where a step makes it on the face. Some have a form that is lower by 0.2 to about 2 eV, so such a step can be far too slow. A larger ligand breaks down only by the one or two routes that a rough search with the learned potential PET-MAD found easiest, and takes H in one order. That choice matters: for one Ru precursor, adding other cycles' carbon fragments cut the growth 7 to 600 times, and the precursor's own deposition thousands of times.", "rates": "Harmonic transition-state theory, on the adsorbates' own modes less a saddle's lowest, with those under 50 cm⁻¹ raised to that, and ideal gases with their full entropy. There's no tunnelling, and equivalent paths count once. Diffusion and a molecule's landing in its adsorbed state are assumed to have no barrier. An atom joins or leaves a solid, with no barrier, as a bare adatom. On a flat face a lone one usually lies well above the solid, so the last ligand may leave more easily at a real step or island. A metal atom can also do so with one of the face's O, as at a kink, and in a further run with one halogen. Either can give etching, which may or may not be real. Where DFT's layers of a compound film's own elements, or of Al or Zn, gather into islands, atoms also pass straight between those and the solids, which can speed etching as well as growth, though a step's values are a lone adatom's. Other atoms first have to leave theirs.", "simulation": "Our own mean-field rate equations, with 15 sites a nm² and nothing fitted to measurements, ran from the clean face for up to 100 cycles. Residues can go on building up for thousands, so even a growth that isn't marked as still changing may later fall, or stop. By-products never return, one with a metal, Si or B but no C or H leaves no faster than its vapour pressure in that functional allows (where it isn't also a reactant, and the calculated solids and 100 Pa of O2 can make it up; RPBE's is often many powers of ten above the others', and can give false etching), and the face keeps its structure. In a cycle, residues stay on top and block the face, and a solid that their chemical potentials favour is only noted. The precursor was also run by itself, on the steps that all its cycles on this face share, and once more with its metal's carbides, nitrides, oxides and phosphides free to grow and one atomic layer of the film within reach. Any carbon of its own can also become graphite, with no barrier, in a third such run, and in no other. In those three its own O, and its N except on a nitride, are crowded as its other fragments are. No other solid has a surface of its own, so the model can miss the growth of an oxide that ends a real window. The cycles ended sooner only where they repeated exactly, or were very slow to integrate. Any others are marked as still changing if their deposit varied by over 5% plus 0.005 atoms a nm² in the last 30, unless they swing. A swing's mean can depend on the time steps. The metal and each calculated compound of the film's two elements can grow, with no barrier to nucleation or to mixing, though a bare metal atom reaches a compound only through its pure solid, and one atomic layer of the earlier film can react in each cycle, or in the whole of a reactant's run by itself. Many windows rest on that depth. Si or B that nothing takes up stays adsorbed, so its dose limits itself by assumption. Bare foreign adatoms that are under 1e-20 a site name no solid, unless the face also holds islands of them, or bare carbon chains.", "crowding": "A fragment's binding weakens as in DFT's layers of it, or of one with the same two or more atoms other than H, and steeply beyond the densest, which a small cell can make too sharp for a large ligand. Any other, and NH3, is raised by the layer's spreading pressure times its van der Waals footprint, and if it's volatile by at most its binding. Any attraction in DFT's layers is left out, unless single atoms gather into islands. A gas with a calculated vapour pressure counts as volatile above 1e-4 Pa, a sharp switch that can itself start or stop the growth. Only this cycle's own layers lend their curves, so another cycle on this face may crowd the same fragment differently. A molecule that may lie on top of the layer takes almost no room, so one that evaporates slowly can pile up past a layer. A metal complex's saddle is raised as its reactants are, and any other by the mean of its two sides. There are no hydrogen bonds between unlike species, so NH3 and H2O are hindered too much. In 5678 of our rev-vdW-DF2 calculations of a fragment or a saddle in a layer of another, made after this rule was chosen, the mean rise was 0.52 eV, and 0.80 eV by this rule, whose mean error was 0.50 eV (77% of the rises' mean size). 40% of those layers were of O, CO, Cl or F, and 75% on pure metals. A full layer can jam, since a step's products need their whole size in it, which can give a false lack of growth. Growth can be very sensitive to those sizes: making one residue 7% smaller cut one cycle's a hundredfold, and giving fragments that differ only in H their own sizes, in place of one, moved some onsets by over 200 K, in several functionals alike. The model also assumes that H crowds only H, that bare metal atoms crowd only each other, that a co-reactant's own O, N, halogen, Si, B, Al or Zn species crowd only each other (but for O beside a halide or oxide precursor), and that all the rest crowd each other. In DFT's layers those groups do crowd each other. The assumption stands in for a real layer's defects and for reactions on top of it, so the groups' amounts can add up to more than a real face holds. One further run has a single group. Where a layer was calculated in two cells, and its lone fragment binds more strongly in the wider one than in the narrower, that gain is left out, as is any smaller repulsion."}, "checks_against_measurements": ["This model missed our pass mark against published processes (70% of each outcome right, and temperatures within 50 K, better than guessing their median and 75% in order). So did an earlier version, whose cases guided its changes. It ran at its own doses, on flat faces, and is fitted to no case, but wasn't built blind to any. Growth counted, self-limited or not, at any temperature that the paper tried, unless one foreign solid stayed favoured. The figures are rev-vdW-DF2's. Its new cases are too few for a pass. Of 6 processes that grew the metal, it grew it in 3, but all of those are just old cases with one more dose. In 6 that grew an oxide or a nitride, it grew no metal, but nothing else either. For 7 precursors, its temperatures of decomposition were a mean 219 K from the published ones (42% of the absolute temperature; +162 K with its sign), or 120 K (23%; +40 K) if their carbon can become graphite, against 85 K for guessing their median. Many of the published ones are only upper bounds, and one is disputed. On the old cases, which are no test of the changes, it grew the metal in 19 of the 24 that did (RPBE in 4, and rev-vdW-DF2 in 2 if every adsorbate crowds every other), and wrongly in 3 of the 11 that didn't. It was off by 78 K (16%; +58 K) in 18 lowest reported temperatures of growth, against 47 K for guessing, and by 267 K (50%; +255 K) in 8 of decomposition, or 126 K (24%; +37 K) with graphite, against 86 K. Temperatures outside 50 to 650 °C count as those ends, and without graphite 9 of the 15 precursors didn't decompose below 650 °C. Most of the processes that grew the metal burn the ligands of Ru, Rh or Ir, and none confirms the model's growth from a chloride, or of a silicide or an aluminide.", "The model also missed our pass mark on published processes for Co, Cu, Ni, Pt, W and four nitrides, with no silicide or aluminide among them. They were listed beforehand, but the model was then changed after runs on closely related cycles, and a few weren't calculated. In rev-vdW-DF2 it grew the metal in 13 of 15 that did (7 if every adsorbate crowds every other, and 4 in RPBE), though two of those were only a Cu precursor's own decomposition. The count stayed at 13 until more of nitrogen's steps were added, which made it 14, but that came after these results had been seen, so the gain is no test. It grew the metal in just 2 of 12 more that had been set aside as poorer tests. It grew a conducting nitride in 2 of 10 that did, and only from 450 °C. Of 28 that gave an oxide, another nitride or nothing, it wrongly grew the conductor in 11 (4 with that crowding), and nothing in 14. With O₂ or O₃ as the only co-reactant, all 12 processes of Co, Cu, Ni and W really gave oxides, but it gave the metal in 7. It was off by a mean 122 K (23% of the absolute temperature; +89 K with its sign) in 11 lowest reported temperatures of growth, most of all on the nitrides, against 79 K for guessing their median. In 11 temperatures of decomposition, many only bounds and none on Cu or Ni, it was off by 264 K (51%; +264 K), or 135 K (26%; +84 K) with graphite, against 66 K. Those figures count as 650 °C the 2 that didn't grow below that, and the 7 that didn't decompose (1 with graphite).", "Against the tabulated enthalpies of 26 whole reactions of 12 precursors (halides, carbonyls and RuO₄), for each molecule of precursor, the mean absolute error was 1.57 eV (47% of the mean size) in rev-vdW-DF2, 1.59 (47%) in r²SCAN+rVV10, 1.94 (57%) in optB88-vdW and 1.76 (52%) in RPBE. Every one was too far uphill in every method, so the methods' spread doesn't show this error. VASP repeated three of them in all but RPBE, and was a further 0.05 to 0.36 eV uphill (2% to 13% of the error). In rev-vdW-DF2, 93 differences between them of over 0.3 eV (5.1 on average) were 15% off, and 95% had the right sign. So rev-vdW-DF2 missed our pass mark (0.5 eV and 15%). For 3 that burn two precursors' ligands, the mean absolute error was 5.53 eV (8.9% of the mean size) in rev-vdW-DF2, 4.46 (7.1%) in r²SCAN+rVV10, 5.67 (9.1%) in optB88-vdW and 4.88 (7.8%) in RPBE. So rev-vdW-DF2 missed our pass mark (the same).", "Against 15 barriers of small molecules on Ru, Rh, Ir and NiAl, derived from measurements (three are those of functionals that match molecular beams, one of them RPBE), the mean absolute error was 0.41 eV (46% of the mean size) in rev-vdW-DF2, 0.50 (55%) in r²SCAN+rVV10, 0.35 (39%) in optB88-vdW and 0.16 (18%) in RPBE. On average rev-vdW-DF2 put the 7 from the gas 0.56 eV (77%) too low, the 5 splittings on the surface 0.29 eV (31%) too low and the 3 recombinations 0.28 eV (22%) too high. In rev-vdW-DF2, 29 differences between them of over 0.2 eV (0.87 on average) were 58% off, and 86% had the right sign. So rev-vdW-DF2 missed our pass mark (0.2 eV and 25%, with differences under 50% off and 85% right in sign). RPBE met it. Trends between faces are barely tested. No measured case had a halogen, a precursor or a large ligand, or was on Mo or a silicide.", "Against 9 binding energies of H, O and small molecules on Ru, Rh and Ir, derived from measurements, the mean absolute error was 0.33 eV (29% of the mean size) in rev-vdW-DF2, 0.49 (43%) in r²SCAN+rVV10, 0.33 (29%) in optB88-vdW and 0.29 (25%) in RPBE. In rev-vdW-DF2, all of them were too strong. RPBE's error is mostly that of NH₃ and two alkanes, which it binds too weakly or not at all. In rev-vdW-DF2, 7 differences between them of over 0.2 eV (0.61 on average) were 25% off, and 100% had the right sign. So rev-vdW-DF2 missed our pass mark (0.2 eV and 25%, with differences under 50% off and 85% right in sign). Trends between faces are barely tested. No measured case had a halogen, a precursor or a large ligand, or was on Mo or a compound."], "this_network": {"fragments": 77, "steps": {"with a saddle": 100, "with no saddle on their lowest proposed path": 2, "dropped, since a fragment of theirs falls apart by itself": 2}, "layers": 13}, "how_steps_are_given": "Each functional's list is the reaction energy and the barrier (electronic, in eV), and log10 of the rate constant per second at 200, 300 and 400 °C. All are for the bare face, and count from reactants that lie apart, so crowding changes them. A rate is the constant times each reactant's coverage, and a landing's is for one site at its dose's pressure. The bonds and the prefactor are rev-vdW-DF2's, and the prefactor goes with the electronic barrier at 300 °C. The lists of fastest steps rank only scissions, chosen transfers and desorption, and not additions or most other reverse steps, which may be faster.", "cycle": {"simulation": "rev-vdW-DF2's at 575 °C", "outcome": "self-limited growth, with solid C favoured", "its last cycle's balance for each Co atom, to two figures, without traces but with side reactions, which an endless supply of gas can make huge": "Co(EtCp)2(g) + 36000 SiH2Cl2(g) → CoSi2(s) + 1.5 cyclo[C(CHCH3)CHCHCHCH](g) + 36000 SiCl2(g) + 1.8 C2H2(g) + 36000 H2(g) + 4 HCl(g)", "route": "One closed route along that cycle's net flows, for one unit of CoSi2. Others run beside it, so its net reaction needn't be the balance.", "net": {"reaction": "Co(EtCp)2(g) + 2 SiH2Cl2(g) → CoSi2(s) + 2 cyclo[C(CHCH3)CHCHCHCH](g) + H2(g) + 4 HCl(g)", "electronic energy, and free energy at 200, 300 and 400 °C with each gas at 1 bar, in eV": {"rev-vdW-DF2": [3.41, 0.5, -0.03, -0.57], "r²SCAN+rVV10": [4.08, 1.17, 0.64, 0.1], "optB88-vdW": [3.76, 0.85, 0.32, -0.21], "RPBE": [3.1, 0.19, -0.34, -0.88]}, "agreement": "The functionals disagree on the sign at 300 °C, where they differ by up to 0.98 eV, or 295% of its mean size.", "by_other_methods": {"about": "Enthalpy at 298 K, partly from measurement. The gases and the solid's free atoms are in each method, in Gaussians, with rev-vdW-DF2's vibrations. The atoms condense by their elements' measured enthalpies of sublimation (CRC Handbook, 2000), and a compound forms from its elements in rev-vdW-DF2. It has no spin–orbit coupling, whose lowering of a heavy atom would put deposition further downhill. No rate or simulation uses it. Against the tabulated enthalpies of 12 reductions of gaseous halides and oxides by H₂, the mean absolute error was 0.46 eV (20% of the mean size) in ωB97M-V, 0.55 (23%) in ωB97M(2) and 0.35 (15%) in CCSD(T). So ωB97M-V missed our pass mark (0.5 eV and 15%). On the 26 reactions by which the slabs' methods were checked, the mean absolute error was 0.72 eV (21% of the mean size) in ωB97M-V, 0.85 (25%) in ωB97M(2) and 0.32 (9.4%) in CCSD(T). On the 3 that burn ligands, the mean absolute error was 1.68 eV (2.7% of the mean size) in ωB97M-V, 1.68 (2.7%) in ωB97M(2) and 0.32 (2.1%) in CCSD(T) (on the 1 that gave a value). No scored case had Rh or Ir. The double hybrid ωB97M(2) can break down on Ni and Co complexes: it gives 4.0 eV for Ni(CO)4 → Ni + 4 CO, over twice CCSD(T)'s 1.9. No scored case had Co.", "enthalpy_at_25_°C_eV": {"ωB97M-V": 3.1, "ωB97M(2)": 4.7}}}, "doses": [{"dose": "Co(EtCp)2", "sum": "Co(EtCp)2(g) → Co* + 2 cyclo[C(CHCH3)CHCHCHCH](g) + H2(g)", "steps": [{"step": "Co(EtCp)2(g) → Co(EtCp)2*", "rev-vdW-DF2": [-1.75, 0.0, 3.7, 3.7, 3.6], "r²SCAN+rVV10": [-1.74, 0.0, 3.7, 3.7, 3.6], "optB88-vdW": [-1.89, 0.0, 3.7, 3.7, 3.6], "RPBE": [-0.47, 0.0, 1.4, 0.8, 0.5]}, {"step": "Co(EtCp)2* → Co(cyclo[C(CHCH3)CHCHCHCH])(EtCp)* + H*", "rev-vdW-DF2": [0.11, 0.92, 3.9, 5.4, 6.4], "r²SCAN+rVV10": [-0.15, 0.92, 3.9, 5.4, 6.4], "optB88-vdW": [0.26, 1.03, 2.7, 4.4, 5.6], "RPBE": [1.45, 1.45, -2.8, -0.4, 1.3], "bonds_at_the_saddle": "C–H 1.57 Å", "log10_prefactor": 13.5}, {"step": "Co(cyclo[C(CHCH3)CHCHCHCH])(EtCp)* → Co(EtCp)* + cyclo[C(CHCH3)CHCHCHCH]*", "rev-vdW-DF2": [-1.92, 7.5, 8.6, 9.4], "r²SCAN+rVV10": [-2.1, 0.5, 8.7, 9.6, 10.3], "optB88-vdW": [-1.89, 0.49, 8.8, 9.7, 10.3], "RPBE": [-2.22, 0.46, 9.1, 9.9, 10.5], "bonds_at_the_saddle": "Co–C 2.64 Å", "log10_prefactor": 14.0}, {"step": "Co(EtCp)* → Co* + (EtCp)*", "rev-vdW-DF2": [-0.3, 0.36, 9.8, 10.4, 10.8], "r²SCAN+rVV10": [-0.31, 0.49, 8.4, 9.2, 9.8], "optB88-vdW": [-0.13, 0.48, 8.5, 9.3, 9.9], "RPBE": [-0.07, 0.59, 7.3, 8.3, 9.1], "bonds_at_the_saddle": "Co–C 2.79 Å", "log10_prefactor": 13.5}, {"step": "(EtCp)* → cyclo[C(CHCH3)CHCHCHCH]* + H*", "rev-vdW-DF2": [-0.24, 0.14, 10.9, 11.0, 11.0], "r²SCAN+rVV10": [-0.39, 0.07, 11.6, 11.5, 11.5], "optB88-vdW": [-0.23, 0.19, 10.4, 10.5, 10.6], "RPBE": [0.2, 0.58, 6.2, 7.0, 7.6], "bonds_at_the_saddle": "C–H 1.54 Å", "log10_prefactor": 12.2}, {"step": "cyclo[C(CHCH3)CHCHCHCH]* → cyclo[C(CHCH3)CHCHCHCH](g)", "times": "2", "rev-vdW-DF2": [2.22, 2.22, -3.1, 0.9, 3.8], "r²SCAN+rVV10": [2.59, 2.59, -7.1, -2.3, 1.0], "optB88-vdW": [2.15, 2.15, -2.3, 1.6, 4.3], "RPBE": [0.53, 0.53, 13.0, 13.1, 13.1], "log10_prefactor": 20.5}, {"step": "2 H* → H2*", "rev-vdW-DF2": [0.13, 0.34, 10.7, 11.4, 11.8], "r²SCAN+rVV10": [0.29, 0.49, 9.2, 10.1, 10.7], "optB88-vdW": [0.09, 0.34, 10.7, 11.4, 11.8], "RPBE": [0.07, 0.31, 11.1, 11.7, 12.1], "bonds_at_the_saddle": "H–H 1.38 Å", "log10_prefactor": 14.4}, {"step": "H2* → H2(g)", "rev-vdW-DF2": [0.39, 0.39, 11.3, 11.8, 12.2], "r²SCAN+rVV10": [0.52, 0.52, 9.9, 10.7, 11.2], "optB88-vdW": [0.36, 0.36, 11.6, 12.1, 12.4], "RPBE": [0.22, 0.22, 13.0, 13.1, 13.1], "log10_prefactor": 15.3}]}, {"dose": "SiH2Cl2", "sum": "Co* + 2 SiH2Cl2(g) → CoSi2(s) + 4 HCl(g)", "steps": [{"step": "SiH2Cl2(g) → SiH2Cl2*", "times": "2", "rev-vdW-DF2": [0.0, 4.9, 4.9, 4.8], "r²SCAN+rVV10": [-0.48, 0.0, 4.9, 4.9, 4.8], "optB88-vdW": [-0.5, 0.0, 4.9, 4.9, 4.8], "RPBE": [0.17, 0.17, -0.5, 0.0, 0.5]}, {"step": "SiH2Cl2* → SiHCl2* + H*, with no saddle by assumption", "times": "2", "note": "Many starts of SiH2Cl2* fell apart as they relaxed on the learned potential PET-MAD, so the simulation lets it split and rejoin with no saddle, beside any path that has one. DFT didn't test that.", "reaction_energy_eV": {"rev-vdW-DF2": -0.88, "r²SCAN+rVV10": -1.17, "optB88-vdW": -0.73, "RPBE": -0.7}}, {"step": "SiHCl2* → SiHCl* + Cl*", "times": "2", "rev-vdW-DF2": [-0.01, 0.28, 9.8, 10.4, 10.7], "r²SCAN+rVV10": [-0.05, 0.35, 9.1, 9.8, 10.2], "optB88-vdW": [-0.01, 0.28, 9.8, 10.4, 10.7], "RPBE": [0.09, 0.4, 8.6, 9.3, 9.9], "bonds_at_the_saddle": "Si–Cl 2.73 Å", "log10_prefactor": 12.8}, {"step": "SiHCl* → SiCl* + H*", "times": "2", "rev-vdW-DF2": [-0.46, 0.03, 13.0, 13.0, 13.0], "r²SCAN+rVV10": [-0.69, 0.0, 13.0, 13.1, 13.1], "optB88-vdW": [-0.3, 0.14, 11.8, 12.0, 12.2], "RPBE": [-0.51, 0.0, 13.0, 13.1, 13.1], "bonds_at_the_saddle": "Si–H 2.16 Å", "log10_prefactor": 13.3}, {"step": "SiCl* → Cl* + Si*", "times": "2", "rev-vdW-DF2": [0.95, 2.8, 4.5, 5.8], "r²SCAN+rVV10": [0.47, 1.23, -0.3, 2.0, 3.6], "optB88-vdW": [0.31, 0.86, 3.8, 5.4, 6.5], "RPBE": [0.6, 1.21, 0.0, 2.2, 3.8], "bonds_at_the_saddle": "Si–Cl 2.77 Å", "log10_prefactor": 12.9}, {"step": "Cl* + H* → HCl*", "times": "4", "rev-vdW-DF2": [1.09, 1.17, 1.6, 3.7, 5.1], "r²SCAN+rVV10": [1.31, 1.41, -1.0, 1.5, 3.3], "optB88-vdW": [1.06, 1.15, 1.7, 3.8, 5.2], "RPBE": [0.92, 1.01, 3.2, 5.0, 6.3], "bonds_at_the_saddle": "Cl–H 1.47 Å", "log10_prefactor": 13.9}, {"step": "HCl* → HCl(g)", "times": "4", "rev-vdW-DF2": [0.28, 0.28, 11.7, 12.0, 12.2], "r²SCAN+rVV10": [0.34, 0.34, 10.9, 11.4, 11.7], "optB88-vdW": [0.31, 0.31, 11.3, 11.7, 12.0], "RPBE": [-0.08, 0.0, 13.0, 13.1, 13.1], "log10_prefactor": 14.4}, {"step": "Co* → Co(s)", "reaction_energy_eV": {"rev-vdW-DF2": 1.18, "r²SCAN+rVV10": 1.08, "optB88-vdW": 1.07, "RPBE": 1.26}}, {"step": "1/2 Co(s) + Si* → 1/2 CoSi2(s)", "times": "2", "reaction_energy_eV": {"rev-vdW-DF2": -0.68, "r²SCAN+rVV10": -0.55, "RPBE": -0.56}}]}]}, "competing_reactions": {"fastest_steps_of_each_reactant_and_ligand": {"Co(EtCp)2*": [{"step": "Co(EtCp)2* → Co(cyclo[C(CHCH3)CHCHCHCH])(EtCp)* + H*", "values": "as above"}, {"step": "Co(EtCp)2* → Co(EtCp)2(g)", "rev-vdW-DF2": [1.75, 1.75, 1.6, 4.6, 6.7], "r²SCAN+rVV10": [1.74, 1.74, 1.7, 4.7, 6.8], "optB88-vdW": [1.89, 1.89, 0.2, 3.4, 5.7], "RPBE": [0.47, 0.47, 13.0, 13.1, 13.1], "log10_prefactor": 20.0}, {"step": "Co(EtCp)2* + H* → Co(EtCp)* + EtCpH*", "note": "Its top is the highest of several saddles.", "rev-vdW-DF2": [-1.86, 1.65, -3.8, -0.9, 1.1], "r²SCAN+rVV10": [-2.09, 1.51, -2.3, 0.3, 2.2], "optB88-vdW": [-1.77, 1.67, -4.1, -1.1, 0.9], "RPBE": [-0.87, 2.05, -8.1, -4.4, -1.9], "bonds_at_the_saddle": "Co–C 2.01 Å, C–H 2.88 Å", "log10_prefactor": 13.6}], "SiH2Cl2*": [{"step": "SiH2Cl2* → SiHCl2* + H*", "rev-vdW-DF2": [-0.88, 0.0, 13.0, 12.9, 12.8], "r²SCAN+rVV10": [-1.17, 0.0, 13.0, 13.1, 13.1], "optB88-vdW": [-0.73, 0.0, 12.6, 12.6, 12.5], "RPBE": [-0.7, 0.01, 12.3, 12.2, 12.2], "bonds_at_the_saddle": "Si–H 1.56 Å", "log10_prefactor": 12.9}, {"step": "SiH2Cl2* → SiH2Cl2(g)", "rev-vdW-DF2": [12.0, 12.6, 13.0], "r²SCAN+rVV10": [0.48, 0.48, 11.5, 12.2, 12.6], "optB88-vdW": [0.5, 0.5, 11.2, 11.9, 12.4], "RPBE": [-0.17, 0.0, 13.0, 13.1, 13.1], "log10_prefactor": 16.4}, {"step": "SiH2Cl2* → SiH2Cl* + Cl*", "rev-vdW-DF2": [-0.94, 7.6, 8.4, 8.9], "r²SCAN+rVV10": [-1.22, 0.45, 7.4, 8.2, 8.8], "optB88-vdW": [-0.8, 0.48, 7.1, 7.9, 8.5], "RPBE": [-0.64, 0.73, 4.4, 5.7, 6.7], "bonds_at_the_saddle": "Cl–Si 2.20 Å", "log10_prefactor": 12.1}], "(EtCp)*": [{"step": "(EtCp)* → cyclo[C(CHCH3)CHCHCHCH]* + H*", "values": "as above"}, {"step": "(EtCp)* → CH3CH2CCHCHCHCH*", "rev-vdW-DF2": [0.03, 0.79, 4.5, 5.8, 6.8], "r²SCAN+rVV10": [-0.14, 0.57, 6.8, 7.8, 8.4], "optB88-vdW": [0.09, 0.91, 3.1, 4.7, 5.9], "RPBE": [0.34, 0.97, 2.5, 4.2, 5.4], "bonds_at_the_saddle": "C–C 2.11 Å", "log10_prefactor": 12.8}]}, "the_precursor_alone": {"about": "One dose and purge of the precursor on the clean face at 400 °C, in rev-vdW-DF2's simulation.", "gases_given_off_less_taken_up_per_nm2": {"H2(g)": 6.6, "Co(EtCp)2(g)": -1.2, "cyclo[C(CHCH3)CHCHCHCH](g)": 0.012}, "left_on_each_nm2": {"Si*": 7.0, "Co*": 3.9, "cyclo[CCCHCHCH]*": 1.6, "CCC*": 0.89, "cyclo[C(CCH2)CCHCHCH]*": 0.82, "C2*": 0.17}, "one_of_its_routes": "Co(EtCp)2(g) → Co* + 2 cyclo[C(CCH2)CCHCHCH]* + 4 H2(g)", "steps": [{"step": "Co(EtCp)2(g) → Co(EtCp)2*", "values": "as above"}, {"step": "Co(EtCp)2* → Co(cyclo[C(CHCH3)CHCHCHCH])(EtCp)* + H*", "values": "as above"}, {"step": "Co(cyclo[C(CHCH3)CHCHCHCH])(EtCp)* → Co(EtCp)* + cyclo[C(CHCH3)CHCHCHCH]*", "values": "as above"}, {"step": "Co(EtCp)* → Co* + (EtCp)*", "values": "as above"}, {"step": "(EtCp)* → cyclo[C(CHCH3)CHCHCHCH]* + H*", "values": "as above"}, {"step": "cyclo[C(CHCH3)CHCHCHCH]* → cyclo[C(CCH3)CHCHCHCH]* + H*", "times": "2", "rev-vdW-DF2": [0.05, 1.08, 3.7, 5.6, 6.9], "r²SCAN+rVV10": [-0.06, 1.05, 4.1, 5.8, 7.1], "optB88-vdW": [0.06, 1.19, 2.6, 4.6, 6.1], "RPBE": [0.1, 1.15, 3.1, 5.0, 6.4], "bonds_at_the_saddle": "C–H 1.89 Å", "log10_prefactor": 15.1}, {"step": "cyclo[C(CCH3)CHCHCHCH]* → cyclo[C(CCH2)CHCHCHCH]* + H*", "times": "2", "rev-vdW-DF2": [0.59, 0.85, 4.1, 5.5, 6.6], "r²SCAN+rVV10": [0.51, 0.79, 4.7, 6.1, 7.0], "optB88-vdW": [0.68, 0.98, 2.7, 4.4, 5.6], "RPBE": [0.72, 0.97, 2.9, 4.6, 5.7], "bonds_at_the_saddle": "C–H 1.59 Å", "log10_prefactor": 13.0}, {"step": "cyclo[C(CCH2)CHCHCHCH]* → cyclo[C(CCH2)CCHCHCH]* + H*", "times": "2", "rev-vdW-DF2": [-0.05, 0.68, 7.6, 8.8, 9.6], "r²SCAN+rVV10": [-0.12, 0.68, 7.6, 8.8, 9.6], "optB88-vdW": [-0.09, 8.4, 9.4, 10.1], "RPBE": [-0.2, 0.48, 9.7, 10.5, 11.1], "bonds_at_the_saddle": "C–H 1.67 Å", "log10_prefactor": 14.8}, {"step": "2 H* → H2*", "times": "4", "values": "as above"}, {"step": "H2* → H2(g)", "times": "4", "values": "as above"}]}, "by_thermodynamics": {"about": "Each reactant's most favourable overall reaction by itself or with the film, whatever its rate, among the calculated solids and this network's gases, by rev-vdW-DF2's free energy at 300 °C.", "Co(EtCp)2": {"reaction": "15 CoSi2(s) + Co(EtCp)2(g) → 16 CoSi(s) + 14 SiC(s) + 9 H2(g)", "electronic energy, and free energy at 200, 300 and 400 °C with each gas at 1 bar, in eV": {"rev-vdW-DF2": [-6.59, -11.88, -12.59, -13.29], "r²SCAN+rVV10": [-6.33, -11.62, -12.33, -13.03], "optB88-vdW": [-7.06, -12.35, -13.06, -13.76], "RPBE": [-2.45, -7.74, -8.45, -9.15]}, "agreement": "The functionals agree on the sign at 300 °C, where they differ by up to 4.61 eV, or 40% of its mean size."}, "SiH2Cl2": {"reaction": "SiH2Cl2(g) → 1/2 Si(s) + 1/2 SiCl4(g) + H2(g)", "electronic energy, and free energy at 200, 300 and 400 °C with each gas at 1 bar, in eV": {"rev-vdW-DF2": [-0.11, -0.29, -0.31, -0.35], "r²SCAN+rVV10": [-0.09, -0.27, -0.3, -0.33], "optB88-vdW": [-0.08, -0.26, -0.29, -0.32], "RPBE": [0.05, -0.13, -0.16, -0.19]}, "agreement": "The functionals agree on the sign at 300 °C, where they differ by up to 0.15 eV, or 57% of its mean size."}}, "decomposition_in_the_gas": {"method": "Single points in Gaussian bases in our DFT code, on PBE0-D3(BJ) structures, for the single steps that a search with the learned potential OrbMol-v2 found likeliest. Saddles have transition-state theory's rates, and bonds that break without one a ceiling, from rejoining at every collision. The rates are for 10 Pa of the vapour in 100 Pa of N2, and are forward ones alone, so less is lost where the products rejoin. Surfaces, chains and routes of several steps aren't counted, and can be far faster. Against 5 measured rates of silanes' and aluminium alkyls' eliminations at high pressure, the rates were off by a mean factor of 18.1 in ωB97M-V, 19.8 in PBE0-D3(BJ) and 86.0 in r²SCAN-D4. As free-energy barriers, in ωB97M-V, 8 differences between them of over 0.2 eV (0.68 on average) were 29% off, and 100% had the right sign. So ωB97M-V missed our pass mark (tenfold, with differences under 50% off and 85% right in sign). No transition metal's rate was checked, nor the slowing at low pressure. These rates aren't in the simulation.", "Co(EtCp)2": {"fastest_at_400_°C": "Co(EtCp)2 → Co(cyclo[C(CH2)CHCHCHCH])(EtCp) + CH3", "doubts": ["Some of these results are doubtful; see the notes after them."], "log10 of a ceiling on the calculated channels' forward rate per second at 200, 300 and 400 °C": {"ωB97M-V": [-14.2, -8.6, -4.6], "PBE0-D3(BJ)": [-12.2, -7.0, -3.3], "r²SCAN-D4": [-6.2, -2.0, 0.9], "ωB97M(2)": [-1.8, 1.6, 4.0]}, "notes_on_the_results": {"doubts": ["The energy of Co(EtCp)2 → Co(cyclo[C(CH2)CHCHCHCH])(EtCp) + CH3 by ωB97M(2) lies 40 kJ/mol outside the other functionals' 238 to 310 (all electronic). Either side may be wrong."]}}, "SiH2Cl2": {"fastest_at_400_°C": "SiH2Cl2 → SiHCl + HCl", "log10 of the calculated channels' forward rate per second at 200, 300 and 400 °C": {"ωB97M-V": [-18.9, -13.3, -9.4], "PBE0-D3(BJ)": [-17.4, -12.1, -8.4], "r²SCAN-D4": [-18.2, -12.7, -8.9], "ωB97M(2)": [-19.7, -14.0, -10.0], "CCSD(T)": [-19.3, -13.6, -9.7]}}}}, "simulated_growth": {"about": "Simulated every 25 °C. Growth is the metal's atoms a nm² in the last cycle, and counts from 0.15. It's unlimited, as in chemical vapour deposition, if it's over 30 or if a dose of the precursor by itself still deposits over a quarter as much after 200 to 1,900 s of it, on the shared steps, which lack any traps or routes that this cycle's add. That deposit may then still be changing, by tenfold or more. What one reactant deposits otherwise is named at about that share, and etching is a net loss of the metal. Such rates assume an endless supply of gas. Self-limited growth needn't be saturated, since the cycle may clear the residues that stop a reactant by itself. A window is where growth is self-limited, the metal's share of the deposit is within 9 at.% of the film's, the precursor doesn't go on depositing with its residues, and no foreign solid is named. One is named only if it's favoured at the end of every dose (in unlimited growth, of the precursor's), among the elements and the incomplete set of compounds, nearly all binary, that were calculated. The face also has to hold over one atom a nm² of each of its foreign elements, even if only in whole ligands, so a solid may be favoured within a window too. Of several, the one that gains most for each of its atoms is named, though another may be more stable. All four functionals put every checked deposition from a halide, a carbonyl or RuO4 too far uphill, by about half of its enthalpy's mean size, so a lack of growth, or etching, may be false even where they agree.", "doubt": "Any metal from the precursor by itself grows at this compound face's rates, though it would soon cover the face, so such growth may be false. The precursor's carbon has no sink in the model's main runs, so any that stays shuts the face, and limits the growth by assumption. A lack of deposition by the precursor alone, or a window's upper end, is therefore no sign that it's stable. In the other limit, if its carbon can also become graphite with no barrier, which may be too easy, the precursor alone first goes on depositing at 400 °C in rev-vdW-DF2. Only bare C atoms and chains become graphite, so any other fragments can jam the face, and delay that by over 100 K. Near or below the simulated amounts of SiCl*, DFT's layers rebuild the face or react, so their saturation is unsure, and a real face may go on reacting.", "rev-vdW-DF2": {"outcomes": {"50 °C": "no growth of CoSi2", "75 to 100 °C": "no growth of CoSi2, with solid SiC favoured", "125 to 550 °C": "no growth of CoSi2, with solid C favoured", "575 to 650 °C": "self-limited growth, with solid C favoured"}, "°C": [100, 150, 200, 250, 300, 350, 400], "Co in a cycle": [0.0098, 0.0082, 0, 0, 0.0053, 0.0067, 0.01], "Si in a cycle": [0.02, 0.016, 0, 0, 0.011, 0.013, 0.02], "Co from the precursor alone, with no sink for its carbon": [0, 0, 0, 0, 0, 0, 0], "Co from the precursor alone, if its residues can form solids, and its carbon graphite, with no barrier": [0, 0, 0, 0, 0.0054, 0.017, 0.19], "still_changing_in_the_last_cycle": "100 to 225 and 300 to 475 °C", "C left in broken ligands by its first dose": [17, 17, 17, 17, 17, 17, 17], "at_400_°C_where_the_cycles_give_no_growth": {"left_on_each_nm2": {"Si*": 12, "CHCHCCC*": 2.7, "SiCl*": 1.3, "Co*": 1.3}, "most_limiting_step": "None was confirmed. Making Cl* + H* → HCl* ten times faster both ways raises the growth a few cycles later from 0.0088 to 0.039, the most of 17 tried that pile up no residue, but that gain fades. Over the last 20 of 200 more cycles the mean growth is 0.00038 with that haste, and 0.0025 without. No other step was followed so long."}}, "r²SCAN+rVV10": {"outcomes": {"50 to 75 °C": "no growth of CoSi2", "100 to 425 °C": "no growth of CoSi2, with solid SiC favoured", "450 to 650 °C": "no growth of CoSi2, with solid C favoured"}, "°C": [100, 150, 200, 250, 300, 350, 400], "Co in a cycle": [0, 0.012, 0, 0, 0, 0, 0], "Si in a cycle": [0, 0.025, 0, 0, 0, 0, 0], "Co from the precursor alone, with no sink for its carbon": [0, 0, 0, 0, 0, 0, 0], "Co from the precursor alone, if its residues can form solids, and its carbon graphite, with no barrier": [0, 0, 0, 0, 0, 0.036, 0.63], "still_changing_in_the_last_cycle": "150 and 450 to 525 °C", "C left in broken ligands by its first dose": [17, 17, 17, 17, 17, 17, 17], "at_400_°C_where_the_cycles_give_no_growth": {"left_on_each_nm2": {"Si*": 7.1, "SiCl*": 3.9, "CHCHCCC*": 3.5, "Co*": 0.42}, "most_limiting_step": "None was confirmed. Making Cl* + H* → HCl* ten times faster both ways raises the growth a few cycles later from 0.0022 to 0.01, the most of 11 tried that pile up no residue, but that gain fades. Over the last 20 of 200 more cycles the mean growth is 0.00023 with that haste, and 0.00055 without. No other step was followed so long."}}, "optB88-vdW": {"outcomes": {"50 °C": "no growth of CoSi2", "75 to 150 °C": "no growth of CoSi2, with solid SiC favoured", "175 to 475 °C": "no growth of CoSi2, with solid C favoured", "500 °C": "self-limited growth, with solid C favoured", "525 to 550 °C": "self-limited growth, with solid C favoured; the precursor by itself deposits more if its residues can form Co3C (which is unstable to its elements at 300 °C, and so stands for an impure film)", "575 to 650 °C": "self-limited growth, with solid C favoured"}, "°C": [100, 150, 200, 250, 300, 350, 400], "Co in a cycle": [0, 0, 0, 0, 0.016, 0.0062, 0.0076], "Si in a cycle": [0, 0, 0, 0.006, 0.033, 0.012, 0.015], "Co from the precursor alone, with no sink for its carbon": [0, 0, 0, 0, 0, 0.014, 0], "Co from the precursor alone, if its residues can form solids, and its carbon graphite, with no barrier": [0, 0, 0, 0, 0.022, 0.026, 0.11], "still_changing_in_the_last_cycle": "300 to 425 °C", "C left in broken ligands by its first dose": [17, 17, 17, 17, 17, 17, 17], "at_400_°C_where_the_cycles_give_no_growth": {"left_on_each_nm2": {"Si*": 14, "CHCHCCC*": 1.9, "cyclo[CCCHCHCH]*": 1.7, "Co*": 0.72}, "most_limiting_step": "None was confirmed. Making Cl* + H* → HCl* ten times faster both ways raises the growth a few cycles later from 0.0068 to 0.026, the most of 21 tried that pile up no residue, but that gain fades. Over the last 20 of 200 more cycles the mean growth is 7.3e-05 with that haste, and 0.01 without. No other step was followed so long."}}, "RPBE": {"outcomes": {"50 to 650 °C": "no growth of CoSi2"}, "°C": [100, 150, 200, 250, 300, 350, 400], "Co in a cycle": [0, 0, 0, 0, 0, 0, 0], "Si in a cycle": [0, 0, 0, 0, 0, 0, 0], "Co from the precursor alone, with no sink for its carbon": [0, 0, 0, 0, 0, 0, "etches all within reach"], "Co from the precursor alone, if its residues can form solids, and its carbon graphite, with no barrier": [0, 0, 0, 0, 0, 0, 0], "still_changing_in_the_last_cycle": "525 to 575 and 650 °C", "C left in broken ligands by its first dose": [0, 0, 0, 0, 0, 0, 0], "at_400_°C_where_the_cycles_give_no_growth": {"left_on_each_nm2": {"Si*": 11, "Co*": 4.5}, "most_limiting_step": "Cl* + H* → HCl*, in the dose and purge of SiH2Cl2. Its barrier on the bare face is 1.01 eV. Made ten times faster both ways, it raises the growth a few cycles later from 0.00026 to 0.0024, the most of 11 tried that pile up no residue. Over the last 20 of 200 more cycles the mean growth is 0.0029 with that haste, and 0.0003 without."}}, "rev-vdW-DF2, if every adsorbate crowds every other": {"50 to 650 °C": "no growth of CoSi2"}, "rev-vdW-DF2, if a metal atom can join or leave the film with one halogen, as at a kink": {"50 °C": "no growth of CoSi2", "75 to 100 °C": "no growth of CoSi2, with solid SiC favoured", "125 to 550 °C": "no growth of CoSi2, with solid C favoured", "575 to 650 °C": "self-limited growth, with solid C favoured"}}, "one_simulated_cycle": {"about": "Cycle 43 of rev-vdW-DF2's simulation at 575 °C, on each nm². Only the largest amounts are given.", "doses": [{"dose": "Co(EtCp)2", "gases_given_off_less_taken_up": {"H2(g)": 0.81, "cyclo[C(CHCH3)CHCHCHCH](g)": 0.41, "Co(EtCp)2(g)": -0.27, "C2H2(g)": 0.1}, "left_after_its_purge": {"Si*": 15, "CHCHCCC*": 2.4, "CCC*": 1.6, "Co*": 0.77, "C2*": 0.076}, "change_in_solids": {}}, {"dose": "SiH2Cl2", "gases_given_off_less_taken_up": {"SiH2Cl2(g)": -9700, "SiCl2(g)": 9700, "H2(g)": 9700, "HCl(g)": 1.1, "C2H2(g)": 0.37}, "left_after_its_purge": {"Si*": 15, "CHCHCCC*": 2.5, "CCC*": 1.1, "Co*": 0.5, "C2*": 0.098}, "change_in_solids": {"CoSi2(s)": 0.27}}]}, "simulated_window_up_to_400_°C": {"rev-vdW-DF2": "none", "r²SCAN+rVV10": "none", "optB88-vdW": "none", "RPBE": "none", "agreement": "No functional has one.", "rev-vdW-DF2, if every adsorbate crowds every other": "none", "rev-vdW-DF2, if a metal atom can join or leave the film with one halogen, as at a kink": "none"}}